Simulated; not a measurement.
{"formula": "Rb2Sm2PaTe6", "space_group": "C2/m", "property": "band gap", "method": {"name": "HSE06, without phonons or spin–orbit coupling", "program": "our DFT code", "known_error": "We have no test on such magnets, and in our tests on four magnetic dioxides of actinides HSE06 missed the measured gap by 0.3 eV on average."}, "notes": ["The least direct gap is taken within one spin.", "Real 4f levels can lie within the gap, and absorb light below it.", "Spin–orbit coupling, which is left out, splits a partly filled f shell, and may change this gap markedly.", "Coordinates of k are in the reciprocal axes of the conventional cell.", "The remaining notes are on the crystal's structure and ground state.", "Few compounds of Pa have been made, so a missing competing phase is likelier than usual.", "Sm is calculated as trivalent, with its 4f electrons held in the core, so their moment and levels are left out. Its PAW file is pslibrary's, regenerated with an added f projector that was set by agreement with VASP.", "Sm's empty 4f level may really lie below the conduction band, and narrow the gap.", "A partly filled 5f shell has several states in r²SCAN, and a calculation can end in one that is up to 0.1 eV per atom above the lowest, with another gap and another ranking of the magnetic orders.", "The ground state's values with spin–orbit coupling are our DFT code's without it, plus the changes that VASP finds in r²SCAN, since our DFT code can't add it with our PAW files that hold 4f electrons in the core.", "r²SCAN+rVV10 can choose the wrong magnetic order, or give one to a crystal that really has none."], "caution": "The crystal's structure or ground state is in some doubt; see the notes after the results.", "values": {"band_gap_eV": 1.98, "gap_type": "between opposite spins", "valence_top_at": "Γ", "conduction_bottom_at": "zone-boundary point k = (0, 1, 0)", "least_direct_gap_eV": 2.16, "least_direct_gap_at": "zone-boundary point k = (0, 1, 0)", "band_gap_with_spin_orbit_eV": null}, "structure": {"cell": {"a": 7.768, "b": 13.438, "c": 8.988, "beta": 106.99}, "sites": [["Rb", "4g", 0, 0.168, 0], ["Sm", "4h", 0, 0.3327, 0.5], ["Pa", "2c", 0, 0, 0.5], ["Te", "4i", 0.2619, 0, 0.2969], ["Te", "8j", 0.2347, 0.1633, 0.7044]], "relaxed_in": "r²SCAN+rVV10", "starting_structure": "a calculated one from the Alexandria database"}, "ground_state": {"method": "r²SCAN+rVV10", "program": "our DFT code", "energy_above_hull_meV_per_atom": 12, "band_gap_eV": 0.76, "band_gap_with_spin_orbit_eV": 0.61, "magnetic_order_without_4f_moments": "ferromagnetic", "kind_of_order_is_decided_in_this_method": false}, "notes_on_the_results": {"notes": ["The valence top is in the minority spin, and the conduction bottom in the other.", "HSE06 with spin–orbit coupling isn't set up here for magnets. The change that the coupling makes in VASP's r²SCAN would leave a gap of 1.83 eV, but what it does to this partly filled shell there needn't hold in HSE06.", "The remaining notes are on the crystal's structure and ground state.", "The ground state's moments on protactinium are the spins alone, without the orbital moments that spin–orbit coupling brings. The real moments on protactinium, and their order, may be quite different, or they may vanish.", "The magnetic order is undecided, since the lowest states are too close to rank with confidence. The spins lie 7.8 Å or more apart and hardly couple, so they would be paramagnetic at all but the lowest temperatures.", "The ground state's band edges weren't searched for again with spin–orbit coupling, so its gap with that may be too wide."]}, "run_times": {"this_property": ["Our DFT code, HSE06 single point with band energies, 2 runs (11 atoms, 18 k-points, bands at 4 k-points, spin-polarised): 3.7 to 7.2 min each on 16 vCPUs.", "Our DFT code, PBEsol+U single point, 2 runs (11 atoms, 8 k-points, spin-polarised): 10 s to 2.2 min each on 4 vCPUs (AMD EPYC).", "Our DFT code, PBEsol+U search for the lowest filling of the orbitals (11 atoms, 8 k-points, spin-polarised, light settings): 28 s on 4 vCPUs (AMD EPYC).", "Together these used 3.1 vCPU-hours."]}}